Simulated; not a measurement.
{"formula": "Nb14VRu", "space_group": "P4/mmm", "property": "relaxed structure and formation energy", "method": {"name": "r²SCAN", "program": "dft", "known_error": "On magnetic metals in our tests, it missed measured formation enthalpies by 0.08 eV per atom and volumes by 2% on average. Its competing phases and elements may have used any of our builds. Put on one zero, their energies agreed within 0.13 meV per atom in nine of ten, but about one magnetic run in fifty ended in another state."}, "notes": ["A learned potential took the relaxation's first steps, and DFT finished it. No distortion of lower symmetry was looked for, except any that an order of spins or orbitals brings, so the crystal may be unstable against one.", "The hull is built from a list of measured and predicted phases of these elements, in the same method. Most of those were relaxed by a learned potential and then loosely by DFT, which in a few left the potential's cell as it was.", "In our tests the cohesive energies of 22 transition metals missed by 0.4 eV per atom on average, and a compound carries its elements' errors in proportion.", "The states at the Fermi level are averaged over about 0.1 eV.", "A label such as Nb1 counts that element's sites, in the structure's order.", "The formation energy is relative to bcc Nb, bcc V and hcp Ru.", "Our list of phases has no other structure of this formula, so none was compared.", "r²SCAN can give a metal moments that are too large, or that the real one lacks, and can choose the wrong order."], "structure": {"cell": {"a": 6.526, "c": 6.551}, "sites": [["Nb", "1a", 0, 0, 0], ["Nb", "1c", 0.5, 0.5, 0], ["Nb", "2e", 0, 0.5, 0.5], ["Nb", "2f", 0, 0.5, 0], ["Nb", "8r", 0.2517, 0.2517, 0.2549], ["V", "1b", 0, 0, 0.5], ["Ru", "1d", 0.5, 0.5, 0.5]], "relaxed_in": "r²SCAN", "before_relaxation": {"source": "a calculated one from the Alexandria database", "space_group": "P4/mmm", "cell": {"a": 6.558, "c": 6.567}, "sites": [["Nb", "1a", 0, 0, 0], ["Nb", "1c", 0.5, 0.5, 0], ["Nb", "2e", 0, 0.5, 0.5], ["Nb", "2f", 0, 0.5, 0], ["Nb", "8r", 0.2503, 0.2503, 0.2553], ["V", "1b", 0, 0, 0.5], ["Ru", "1d", 0.5, 0.5, 0.5]]}}, "values": {"formation_energy_eV_per_atom": -0.063, "energy_above_hull_meV_per_atom": 17, "cohesive_energy_eV_per_atom": 6.38, "band_gap_eV": 0.0, "states_at_fermi_level_per_eV_per_atom": 1.09, "unenhanced_sommerfeld_coefficient_mJ_per_K2_per_mol_of_atoms": 2.56, "density_g_per_cm3": 8.65, "volume_Å3_per_atom": 17.44, "magnetic_order": "antiferromagnetic", "kind_of_order_is_decided_in_this_method": true, "net_moment_μB_per_formula_unit": 0.0, "dimensions_of_bonding": 3, "is_polar": false, "nearest_neighbours_Å": {"Nb–Ru": 2.8, "Nb–Nb": 2.81, "Nb–V": 2.82}, "neighbours": {"Nb1": "12 Nb (8 at 2.86 and 4 at 3.26 Å) and 2 V at 3.28 Å", "Nb2": "12 Nb (8 at 2.84 and 4 at 3.26 Å) and 2 Ru at 3.28 Å", "Nb3": "10 Nb (8 at 2.81 and 2 at 3.28 Å), 2 V at 3.26 Å and 2 Ru at 3.26 Å", "Nb4": "14 Nb (8 at 2.85, 4 at 3.26 and 2 at 3.28 Å)", "Nb5": "1 Ru at 2.80 Å, 12 Nb (6 at 2.81 to 2.86 and 6 at 3.21 to 3.34 Å) and 1 V at 2.82 Å", "V": "14 Nb (8 at 2.82, 4 at 3.26 and 2 at 3.28 Å)", "Ru": "14 Nb (8 at 2.80, 4 at 3.26 and 2 at 3.28 Å)"}, "lowest_mixture_of_other_formulas": [{"formula": "Nb", "share_of_atoms": 0.5}, {"formula": "Nb8Ru", "space_group": "I4/mmm", "share_of_atoms": 0.375, "formation_energy_eV_per_atom": -0.13, "structure_is_from": "OQMD"}, {"formula": "Nb2V3Ru", "space_group": "R-3m", "share_of_atoms": 0.125, "formation_energy_eV_per_atom": -0.246, "structure_is_by_analogy": true}], "energy_above_that_mixture_meV_per_atom": 17}, "run_times": {"relaxation_and_ground_state": ["The learned potential PET-OMat, first guess at the structure, which DFT may not use (16 atoms): 11 s on 4 vCPUs (Intel Xeon).", "r²SCAN single point, 3 runs (16 atoms): from 16 s (128 k-points, light settings) to 35 s (128 k-points, spin-polarised, light settings) on 4 vCPUs (Intel Xeon), summing to 70 s.", "r²SCAN single point, 7 runs (spin-polarised): from 20 s (32 atoms, 4×4×4 k-mesh, light settings) to 58 s (16 atoms, 700 k-points) on 16 vCPUs, summing to 4.0 min.", "r²SCAN relaxation, 2 runs (spin-polarised): 21 s (16 atoms, 128 k-points, 5 steps) and 47 s (32 atoms, 75 k-points, 4 steps) on 16 vCPUs (Intel Xeon).", "r²SCAN single point with band energies (32 atoms, 7×7×7 k-mesh, bands at 59 k-points, spin-polarised): 2.3 min on 16 vCPUs (Intel Xeon).", "Together these used 2.1 vCPU-hours."]}}